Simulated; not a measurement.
{"formula": "BaPd2InGa", "space_group": "P4/nmm", "property": "barrier to an atom's migration", "of": {"atom": "Pd", "mechanism": "interstitial", "path": "the easiest that leads in all three directions"}, "method": {"name": "r²SCAN in a supercell, on paths from nudged elastic bands in the learned potential PET-MAD", "program": "The DFT code, with UPET 0.3.1 and ASE 3.30 for the paths", "known_error": ""}, "notes": ["The barrier is the least energy, above the lowest form of one isolated interstitial, at which the hops that were found join into one network in three directions. The energy to make the interstitial, its binding to other defects, and zero-point motion are left out.", "The supercell has 80 atoms and repeats every 13.0 Å, with the crystal's lattice held. The interstitial is neutral, since the crystal is a metal.", "The potential's own figures, the hops' lengths and the size corrections come from structures that the learned potential PET-MAD relaxed and DFT didn't. The potential was trained on r²SCAN.", "Each energy has its own size correction, for the strain between the defect and its periodic copies, which the potential finds in a cell of 320 atoms.", "An element's sites are numbered in the order in which the structure lists them.", "The search follows a limited number of forms and hops, and can miss a lower path.", "Fixed settings of the search for hops, unless a run says otherwise: BFGS relaxes the defect's forms to 0.015 eV/Å or for 150 steps, whichever comes first. Each hop is first relaxed halfway along, in up to 5 of the roomiest ways past the atoms in between. Only hops that may bear on a barrier, and a few more, get a band, by one of those ways. Another way gets one only if its middle lies below that band's top, so a lower way can be missed. A band starts with 5 to 9 images between its ends, and has springs of 1 eV/Å² and the improved tangent. FIRE moves it to 0.3 eV/Å or for 25 steps, and then, with its top image climbing and looser limits for the others, to 0.04 eV/Å or for 80 steps. A band that passes a resting place is split there. A top image that hasn't settled is then moved on its own, by BFGS. A hop is given up if its ends relax to other places, if over 0.12 eV/Å is left on its top image, or if an atom jumps over 2.2 Å between images. In a larger cell BFGS relaxes each form and saddle to 0.01 eV/Å or for 110 steps, with a saddle kept from moving along its unstable mode, or along its band if none is found. It counts as lost there if its fastest atom's distance to one of its 4 nearest neighbours changes by over 0.3 Å. Any band still running 120 minutes into the search is stopped, and so is any relaxation at 180 minutes.", "Fixed settings of the denser bands in PET-MAD: up to 12 hops that still have no saddle, and may decide the easiest path or the barrier that was asked for, get such bands from two starts, and keep the lower. Those have 7 to 35 images between their ends, whatever number the run has set, and springs of 5 eV/Å². FIRE moves them whole for up to 250 steps, and only then do their top images climb, by BFGS. They are given up 220 minutes into the search, and in this potential the search's other two limits on time are 180 minutes longer than usual.", "Fixed settings of DFT's correction of a hop: it takes up to 10 quasi-Newton steps, which start from the potential's force constants and move no atom over 0.2 Å. They end once the next is predicted to change the energy by under 0.02 eV, or 0.06 after the last that is allowed, and that change is added. A saddle whose first forces reach 0.15 eV/Å (rms) is also tested by a step off it, if any step is left."], "structure": {"origin_choice": 2, "cell": {"a": 4.595, "c": 10.77}, "sites": [["Ba", "2c", 0.25, 0.25, 0.2337], ["Pd", "2a", 0.75, 0.25, 0], ["Pd", "2c", 0.25, 0.25, 0.6484], ["In", "2b", 0.75, 0.25, 0.5], ["Ga", "2c", 0.25, 0.25, 0.8925]], "relaxed_in": "r²SCAN", "starting_structure": "a calculated one from the Open Quantum Materials Database"}, "values": {"barrier_in_all_three_directions_eV": 1.24, "hops_calculated_in_DFT": [{"between": "form B and form C", "atoms_move_by_Å": [2.87, 1.23], "saddle_above_the_lowest_form_eV": 1.0}, {"between": "form C and form C", "length_Å": 1.98, "direction": "along ⟨110⟩", "saddle_above_the_lowest_form_eV": 1.08}, {"between": "form A and form A", "atoms_move_by_Å": [2.62, 2.62], "saddle_above_the_lowest_form_eV": 1.17}, {"between": "form A and form C", "atoms_move_by_Å": [2.62, 1.9], "saddle_above_the_lowest_form_eV": 1.19}, {"between": "form A and form D", "length_Å": 3.23, "saddle_above_the_lowest_form_eV": 1.24}], "neighbours_of_the_moving_atom": {"at_the_limiting_saddle": "3 In at 2.49 to 2.90 Å, 1 Ba at 2.59 Å and 2 Pd at 2.69 Å", "nearest_other_atom_there": "Pd at 3.33 Å", "nearest_In_there_had_they_not_moved": "1.74 to 3.04 Å"}, "size_correction_in_the_barrier_eV": -0.05, "by_the_learned_potential_alone": {"barrier_in_all_three_directions_eV": 1.2, "energies_along_the_limiting_hop_without_size_correction_eV": [0.0, 0.34, 0.98, 1.24, 1.06, 0.7, 0.52], "limiting_hop_bows_by_Å": 0.3}}, "ground_state": {"method": "r²SCAN", "program": "dft", "energy_above_hull_meV_per_atom": 31, "magnetic_order": "none"}, "notes_on_the_results": {"notes": ["As the potential relaxes it, without DFT, the interstitial can rest in several forms. Form A is at (0.25, 0.75, 0.24), with 2 Ga at 2.60 Å, 3 Pd at 2.72 Å, 1 In at 2.73 Å and 2 Ba at 2.75 Å. Form B, which is 0.42 eV higher, is a pair of Pd atoms 2.59 Å apart, in place of one on a site of Pd2. Form C, which is 0.48 eV higher, is at (0.15, 0.15, 0.00), with 1 Ga at 2.32 Å, 1 more Ga at 2.77 Å, 4 Pd at 2.59 to 2.85 Å and 1 Ba at 2.78 Å. Form D, which is 0.48 eV higher, is at (0.25, 0.25, 0.45), with 4 In at 2.60 Å, 1 Pd at 2.60 Å and 1 Ba at 2.68 Å.", "For the interstitial, DFT's energy is that of a structure which the potential relaxed and DFT didn't, since DFT's forces on it were already small. The path also needs 2 other kinds of hop, with lower saddles, which this calculation left to the potential.", "On the potential's interstitial and saddle, r²SCAN found forces of 0.04 eV/Å (rms). Relaxing the saddle in r²SCAN moved atoms by up to 0.05 Å. That took 1 step for the saddle.", "Of 40 candidate hops, the potential has a finished band for 35. The search dropped 2 of the 40 beforehand, for lying over about 5 eV halfway or for sliding to another resting place. With no correction for the cell's size, it has the limiting hop's top at 1.24 eV. The lowest hops that this calculation left to the potential are one from form A to form B, in which 2 atoms move together, by 1.77 and 1.23 Å, with its top at 0.46 eV; one from form B to form D, in which 2 atoms move together, by 1.40 and 0.97 Å, at 0.52 eV; one from form C to form C, of 0.90 Å along a, at 0.57 eV. Those with no finished band include one from form C to form C, in which 2 atoms move, by 2.78 and 1.90 Å, whose roughly relaxed middle lies at 0.59 eV.", "The easiest path, which crosses the crystal in the ab plane, takes 0.43 eV, by a calculation that rests partly on structures which only the potential relaxed.", "In the supercell the potential has 0.46 eV for the saddle that limits its own easiest path, and on the same structures, with no atom moved, a second potential, PET-OMat, has 0.52 eV."]}, "run_times": {"this_property": ["The learned potential PET-MAD, relaxations and nudged elastic bands for an interstitial's hops, then single points of the smaller cell in PET-OMat (81 atoms, at least 35 paths, minima and saddles relaxed again with 321 atoms): 3.0 h on 16 vCPUs (Intel Xeon).", "The learned potential PET-MAD, finite-difference Hessian to precondition DFT's steps, 6 runs (81 atoms): 41 to 44 s each on 4 vCPUs, summing to 4.3 min.", "r²SCAN single point, 11 runs (81 atoms, 32 k-points): 2.0 to 5.9 min each on 16 vCPUs (Intel Xeon), summing to 42 min.", "Together these used 60 vCPU-hours."]}}